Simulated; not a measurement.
{"formula": "PdIn", "space_group": "Pm-3m", "property": "relaxed structure and ground state", "method": {"name": "revPBE+D3", "program": "dft", "in_general": "The crystal is relaxed with density functional theory in a plane-wave PAW code, using revPBE+D3, with spin. That is revPBE, a GGA functional, with the D3(BJ) correction for dispersion forces. DFT starts from a learned potential's guess (PET-MAD or PET-OMat) where that lies near the starting structure, and from the starting structure too where the guess goes far. A few collinear magnetic orders are tried wherever a moment survives, and the relaxation keeps the starting symmetry unless such an order lowers it. All this is at 0 K, for perfectly ordered crystals, without zero-point energy, spin–orbit coupling or a Hubbard U."}, "structure": {"cell": {"a": 3.242}, "sites": [["Pd", "1a", 0, 0, 0], ["In", "1b", 0.5, 0.5, 0.5]], "relaxed_in": "revPBE+D3", "starting_structure": "a calculated one from the Materials Project", "before_relaxation": {"space_group": "Pm-3m", "cell": {"a": 3.272}, "sites": [["Pd", "1a", 0, 0, 0], ["In", "1b", 0.5, 0.5, 0.5]]}}, "values": {"volume_Å3_per_atom": 17.04, "density_g_per_cm3": 10.78, "formation_energy_eV_per_atom": -0.535, "band_gap_eV": 0.0, "magnetic_order": "none"}, "notes_on_the_results": {"notes": ["Relaxed PdIn: space group Pm-3m, 2 atoms in the primitive cell, 17.04 Å³ per atom, 10.78 g/cm³", "Neighbours: Pd has 8 In at 2.81 Å and 6 Pd at 3.24 Å. In has 8 Pd at 2.81 Å and 6 In at 3.24 Å.", "Formation energy: −0.535 eV per atom, from fcc Pd (space group Fm-3m) and fcc In (space group Fm-3m, not its usual form).", "Magnetism: no moments. No lower state came from starting with parallel spins.", "Band gap (revPBE+D3): none, so it is a metal. The density of states at the Fermi level, averaged over about 0.1 eV, is 0.33 per eV per atom."]}, "run_times": {"this_calculation": ["revPBE+D3 single point, 4 runs (2 atoms): from 3 s (256 k-points, spin-polarised) to 4 s (1,458 k-points, spin-polarised, light settings) on 4 vCPUs (AMD EPYC), summing to 14 s.", "revPBE+D3 relaxation, 2 runs (2 atoms): 5 s (2,916 k-points, 5 steps) and 6 s (6,912 k-points, 4 steps) on 4 vCPUs (AMD EPYC).", "revPBE+D3 single point with band energies (2 atoms, 1,372 k-points, bands at 204 k-points): 4 s on 4 vCPUs (AMD EPYC).", "s-dftd3, D3 dispersion energies at several volumes (2 atoms): 1 s on 4 vCPUs (Intel Xeon).", "Together these used 2.0 vCPU-minutes."]}}